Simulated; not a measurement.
{"formula": "Pr2Sc3Si4", "space_group": "Pnma", "property": "magnetic ground state among collinear orders", "method": {"name": "r²SCAN", "program": "our DFT code", "known_error": "On metals with no moment on V to Ni or in an f shell in our tests, it told rightly whether a magnet has a net moment or is an antiferromagnet in 4 of 7, gave moments to 7 of 18 that have no magnetic order, and made weak magnets' moments several times too large. Its competing phases and elements may have used any of our builds. Put on one zero, their energies agreed within 0.13 meV per atom in nine of ten, but about one magnetic run in fifty ended in another state."}, "notes": ["Pr is calculated as trivalent, with its 4f electrons held in the core, so their moment and levels are left out. Its PAW file is pslibrary's, regenerated with an added f projector that was set by agreement with VASP."], "structure": {"cell": {"a": 7.249, "b": 14.251, "c": 7.565}, "sites": [["Pr", "8d", 0.0123, 0.0982, 0.1727], ["Sc", "4c", 0.3397, 0.25, 0.9981], ["Sc", "8d", 0.171, 0.1255, 0.6758], ["Si", "4c", 0.2121, 0.25, 0.3839], ["Si", "4c", 0.4662, 0.25, 0.6262], ["Si", "8d", 0.1509, 0.5396, 0.4631]], "relaxed_in": "r²SCAN", "starting_structure": "a calculated one from the Materials Project"}, "values": {"magnetic_order_without_4f_moments": "none", "kind_of_order_is_decided_in_this_method": true, "net_moment_without_4f_moments_μB_per_formula_unit": 0.0}, "ground_state": {"method": "r²SCAN", "program": "our DFT code", "energy_above_hull_meV_per_atom": 0}, "notes_on_the_results": {"notes": ["No lower state came from starting with parallel or opposed spins."]}}